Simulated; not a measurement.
{"formula": "K2TlAl3F12", "space_group": "R-3m", "property": "electric field gradients and quadrupole couplings", "method": {"name": "r²SCAN", "program": "dft", "known_error": "In our tests on 74 crystals, 83 quadrupole couplings of various elements lay typically 10% from the measured ones, and within 25% four times in five, though small ones can be far off."}, "notes": ["The gradients are for atoms at rest. Vzz is the tensor's principal value of largest size. A coupling is the size of eQVzz/h, for the isotope's tabulated quadrupole moment Q (Stone, IAEA, INDC(NDS)-0833, 2021). A site's number counts its element's sites in the structure's order.", "Spin–orbit coupling is left out, which can move the gradients at and beside Tl. In our tests it moved some heavy elements' by next to nothing, and Bi's in Bi₂Se₃ by over half.", "We haven't compared a gradient at Tl with measurement, so the known error doesn't cover it.", "The remaining notes are on the crystal's structure and ground state.", "Without spin–orbit coupling, the gap in r²SCAN of a halide of Tl or Pb is typically about 10% too narrow.", "With spin–orbit coupling a gap in r²SCAN is usually too narrow, so it needn't be nearer the real one than the gap without."], "values": {"sites": {"K": {"Vzz_1e21_V_per_m2": -1.85, "asymmetry": 0.0, "isotope": "39K", "quadrupole_coupling_size_MHz": 2.7, "highest_NQR_line_MHz": 1.35}, "Tl": {"Vzz_1e21_V_per_m2": 4.82, "asymmetry": 0.0}, "Al": {"Vzz_1e21_V_per_m2": -3.08, "asymmetry": 0.04, "Vzz_axis": "towards a neighbouring F", "isotope": "27Al", "quadrupole_coupling_size_MHz": 10.9, "highest_NQR_line_MHz": 3.28}, "F1": {"Vzz_1e21_V_per_m2": 9.69, "asymmetry": 0.35}, "F2": {"Vzz_1e21_V_per_m2": 6.92, "asymmetry": 0.04}}}, "structure": {"cell": {"a": 7.029, "c": 18.121}, "sites": [["K", "6c", 0, 0, 0.3718], ["Tl", "3a", 0, 0, 0], ["Al", "9d", 0.5, 0, 0.5], ["F", "18h", 0.1255, 0.8745, 0.1521], ["F", "18h", 0.1393, 0.8607, 0.7385]], "relaxed_in": "r²SCAN", "starting_structure": "a calculated one from the Alexandria database"}, "ground_state": {"method": "r²SCAN", "program": "dft", "energy_above_hull_meV_per_atom": 34, "magnetic_order": "none"}, "notes_on_the_results": {"notes": ["Among the atoms of Al, Vzz lies along 3 different directions.", "By Löwdin's projections, Al's p orbital along the axis of Vzz holds 0.38 electrons, and the two across it 0.36 each on average. These counts move charge from anions to cations, so they compare only between sites with like neighbours, and to about 0.03 electron. In our tests an imbalance of under 0.2 electron followed the gradient poorly."]}, "run_times": {"this_property": ["r²SCAN single point with electric field gradients (18 atoms, 162 k-points): 18 s on 4 vCPUs (Intel Xeon).", "r²SCAN single point (18 atoms, 162 k-points): 22 s on 4 vCPUs (Intel Xeon).", "Together these used 2.7 vCPU-minutes."]}}